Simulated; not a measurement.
{"material": "amorphous Si₀.₈B₀.₂O₁.₉ on Si", "family": "amorphous insulators on silicon, germanium and other cubic channels", "design": {"channel": "Si", "host": "Si", "guest": "B", "share": 0.2, "nitrogen": 0}, "what": "band alignment of amorphous Si₀.₈B₀.₂O₁.₉ and Si(001), as the mean of 10 stacks", "method": "A stack is periodic, with two abrupt interfaces on Si(001), and has no native oxide, interlayer, hydrogen or fixed charge. The insulator has just enough extra anions to take the electrons of the faces' cut bonds. The insulator was melted and quenched between the faces by the learned potential PET-MAD, with every mass set to 25 u, under restraints that keep the channel whole, its back bonds free of anions, the anions apart and the film unpolarised. Then r²SCAN relaxed it for up to about eight steps at one k-point, with the channel's inner planes held, and lined up the two sides by the potentials at their atoms. The insulator's edges are medians over 6 cells of the glass alone, which PET-MAD quenched and r²SCAN relaxed. They are from PBE0 with 1/ε∞ of exact exchange, in one snapshot of PET-MAD's zero-point and 300 K vibrations. The channel's edges are HSE06's at r²SCAN's lattice, with the valence edge raised as spin–orbit coupling raises r²SCAN's. The code is our DFT code, but for the channel's lattice and spin–orbit shift and the glass's ε∞, which are VASP's. The optical permittivity is from r²SCAN in VASP.", "check_against_measurements": {"summary": "This method failed its check, against internal photoemission from one group on 12 channels and photoemission from seven groups on silicon. Between channels, a change in the insulator's conduction edge over the channel's valence edge was 0.68 eV off (root mean square), where 0.5 was allowed and predicting no change gives 0.70. A change of insulator was 0.69 eV off for electrons, against 0.64, and 0.87 for holes, against 0.92. Without silica, both were about twice as far off as predicting no change. Against internal photoemission, the conduction edges of insulators other than silica lay 0.5 eV too low on silicon, on average, and 0.5 eV too high on germanium. Barriers for holes were 0.7 eV too high on average, and Al₂O₃'s and HfO₂'s on silicon 0.9 to 2.3 eV too high. Nine of the alloy channels weren't compared, SiGe among them. The channel's gap, which the barrier for electrons subtracts, is unchecked, as are the density, the permittivity and the bonds.", "properties": {}}, "caveats": ["The potential feels no long-range field, and it sets where the ions near the interface end up, and so the interface's dipole. Melting eight pairs again in r²SCAN moved their mean barriers by up to 0.7 eV, and the standard errors leave that out.", "A stack has a gap if r²SCAN gives it over 0.3 eV at its one k-point. The others are averaged in, and the mean is unsound if they are the majority.", "By our own rule, a cell is partly crystallised if its cations' strongest Bragg peak is over half a perfect crystal's. Glassy ones have 0.15 to 0.4 of it, and some lie between.", "The hybrid's gaps of these glasses can miss those of real films by about 2 eV either way. Silica's is 9.9 eV against a measured 8.9 (Afanas'ev and Stesmans, 2000)."], "against_photoemission": "This very pair wasn't compared. In the check's SiO₂ on Si, the insulator's conduction edge over the channel's valence edge is 0.11 eV below the median of 3 series of measurements (whose values span 0.2 eV), and the barrier for holes is 1.13 eV above the median of 5 series of measurements (whose values span 0.5 eV). This design may miss by another amount.", "percent_of_stacks_with_a_gap": 100.0, "channel_gap_ev": 1.117, "values": {"electron_barrier_ev": 3.015, "hole_barrier_ev": 5.987, "insulator_gap_ev": 10.119, "density_g_cm3": 2.177, "optical_permittivity": 2.142}, "standard_errors_of_sampling": {"electron_barrier_ev": 0.162, "hole_barrier_ev": 0.166, "insulator_gap_ev": 0.067, "density_g_cm3": 0.024, "optical_permittivity": 0.013}, "standard_deviation_between_stacks_ev": 0.505, "with_the_glass_edges_from": {"r2scan": {"electron_barrier_ev": 1.883, "hole_barrier_ev": 3.411}, "hse06": {"electron_barrier_ev": 2.122, "hole_barrier_ev": 4.299}, "dielectric_dependent_pbe0_at_rest": {"electron_barrier_ev": 3.182, "hole_barrier_ev": 6.28}}, "partly_crystallised_but_counted_with_the_rest": {"stacks": "0 of 10", "cells_of_the_glass": "0 of 6"}, "definitions": "The barrier for holes is the channel's valence edge less the insulator's, and that for electrons is the insulator's conduction edge less the channel's. By our own rule, the glass's valence edge passes over one filled level for every 20 anions, which in oxides usually puts it 0.2 to 0.7 eV under the highest, and with nitrogen can put it further. Its conduction edge passes over up to as many empty levels that are spread over fewer than ten atoms.", "run_times": ["r²SCAN and HSE06 on the channel's crystal in our DFT code (8 atoms): 26 s on 16 vCPUs (Intel Xeon).", "melt, quench and vibrations of the glass with PET-MAD, 6 runs (116 atoms): 1,017 to 2,958 s each on 4 vCPUs (AMD EPYC, Intel Xeon).", "r²SCAN relaxation of the glass in our DFT code, 6 runs (116 atoms): 87 to 425 s each on 16 vCPUs (AMD EPYC, Intel Xeon).", "levels of the glass in our DFT code, once with HSE06 and twice with dielectric-dependent PBE0, 6 runs (116 atoms): 215 to 599 s each on 16 vCPUs (AMD EPYC, Intel Xeon).", "melt and quench of the insulator on the channel with PET-MAD, 10 runs (220 atoms): 550 to 1,357 s each on 16 vCPUs (AMD EPYC, Intel Xeon).", "r²SCAN relaxation of the stack in our DFT code, 10 runs (220 atoms): 122 to 231 s each on 16 vCPUs (Intel Xeon)."]}